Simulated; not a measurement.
{"formula": "V2W", "space_group": "Fd-3m", "property": "plasma frequency and Fermi velocity", "method": {"name": "r²SCAN", "program": "The DFT code and BoltzTraP2 26.3.1", "known_error": "In our tests on 28 metals, its plasma frequencies missed the measured ones by 13% in the median and were mostly too high, most of all in the magnets Fe and FeSn, at 1.7 and 2.6 times the measured."}, "notes": ["BoltzTraP2 interpolated the bands from 104 irreducible k-points. The sums over the Fermi surface are at 300 K, without spin–orbit coupling. The plasma frequency is Drude's, unscreened. All electrons are taken to have one mean free path λ, which isn't calculated. Correlations that make electrons heavier are left out."], "caution": "The crystal's structure or ground state is in some doubt; see the notes after the results.", "structure": {"origin_choice": 2, "cell": {"a": 6.961}, "sites": [["V", "16c", 0, 0, 0], ["W", "8b", 0.375, 0.375, 0.375]], "relaxed_in": "r²SCAN", "starting_structure": "a calculated one from the Open Quantum Materials Database"}, "values": {"plasma_frequency_eV": 4.53, "rms_fermi_velocity_1e5_m_per_s": 4.78, "resistivity_times_mean_free_path_1e-16_ohm_m2": 12.2}, "ground_state": {"method": "r²SCAN", "program": "dft", "energy_above_hull_meV_per_atom": 8, "magnetic_order": "none"}, "notes_on_the_results": {"notes": ["On their own k-mesh, these sums have 0.48 states per eV and atom at the Fermi level.", "The remaining notes are on the crystal's structure and ground state.", "Another structure of this formula, one from Alexandria in space group P-3m1, lies 8 meV per atom below the crystal."]}, "run_times": {"this_property": ["r²SCAN single point with band energies, 3 runs (6 atoms, 8×8×8 k-mesh): from 7 s (bands at 45 k-points) to 17 s (bands at 320 k-points) on 4 vCPUs (AMD EPYC), summing to 32 s.", "BoltzTraP2, band interpolation and Boltzmann transport, 2 runs (6 atoms, 4 bands): 7 s (45 irreducible k-points) and 7 s (104 irreducible k-points) on 4 vCPUs (Intel Xeon).", "Together these used 3.1 vCPU-minutes."]}}